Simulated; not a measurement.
{"formula": "NaIn(TeO3)2", "space_group": "Pbca", "property": "relaxed structure and ground state", "method": {"name": "rev-vdW-DF2", "program": "VASP 6.6.1", "in_general": "The crystal is relaxed with density functional theory in VASP, a plane-wave PAW code, using rev-vdW-DF2, a nonlocal van der Waals functional, with spin. DFT starts from a learned potential's guess (PET-MAD or PET-OMat) where that lies near the starting structure, and from the starting structure too where the guess goes far. A few collinear magnetic orders are tried wherever a moment survives, and the relaxation keeps the starting symmetry unless such an order lowers it. All this is at 0 K, for perfectly ordered crystals, without zero-point energy, spin–orbit coupling or a Hubbard U. VASP gives the energies, forces and stresses, and our own optimiser moves the atoms and the cell, with the stress corrected for the finite cutoff."}, "structure": {"cell": {"a": 8.18, "b": 13.714, "c": 10.767}, "sites": [["Na", "8c", 0.1102, 0.1392, 0.2662], ["In", "8c", 0.2085, 0.0143, 0.0025], ["Te", "8c", 0.0366, 0.0846, 0.7208], ["Te", "8c", 0.1494, 0.7457, 0.0161], ["O", "8c", 0.0014, 0.5131, 0.6269], ["O", "8c", 0.093, 0.7327, 0.6831], ["O", "8c", 0.1028, 0.5328, 0.1358], ["O", "8c", 0.1564, 0.1692, 0.0476], ["O", "8c", 0.1868, 0.5617, 0.8297], ["O", "8c", 0.2308, 0.1382, 0.4759]], "relaxed_in": "rev-vdW-DF2", "starting_structure": "a measured one from the Crystallography Open Database", "before_relaxation": {"space_group": "Pbca", "cell": {"a": 8.265, "b": 13.568, "c": 10.673}, "sites": [["Na", "8c", 0.1225, 0.145, 0.2648], ["In", "8c", 0.2052, 0.013, 0.0023], ["Te", "8c", 0.0307, 0.0799, 0.7187], ["Te", "8c", 0.1513, 0.7446, 0.0192], ["O", "8c", 0.0008, 0.5136, 0.6263], ["O", "8c", 0.1062, 0.7336, 0.6857], ["O", "8c", 0.1076, 0.533, 0.1338], ["O", "8c", 0.1596, 0.1678, 0.0417], ["O", "8c", 0.1824, 0.5548, 0.8313], ["O", "8c", 0.2391, 0.139, 0.4761]]}}, "values": {"volume_Å3_per_atom": 15.1, "density_g_per_cm3": 5.38, "formation_energy_eV_per_atom": -1.421, "band_gap_eV": 2.96, "least_direct_gap_eV": 2.96, "magnetic_order": "none"}, "measured": ["Measured at 298 K: a = 8.265 Å, b = 13.568 Å and c = 10.673 Å (Bae et al., Inorganic Chemistry, 2014; COD 4341254). The relaxed volume is 0.9% larger. In the measured cell, the relaxed fractional coordinates put every atom within 0.13 Å of its measured place."], "notes_on_the_results": {"notes": ["Relaxed NaIn(TeO₃)₂: space group Pbca, 80 atoms in the primitive cell, 15.10 Å³ per atom, 5.38 g/cm³", "Neighbours: Na has 8 O at 2.42 to 3.13 Å. In has 6 O at 2.12 to 2.22 Å [InO₆ octahedron, angles 76 to 105°]. Te1 and Te2 have 3 O at 1.88 to 1.94 Å [TeO₃ trigonal pyramid]. O1 has 1 Te at 1.94 Å, 2 In at 2.19 and 2.21 Å and 1 Na at 2.72 Å. O2 has 1 Te at 1.88 Å and 2 Na at 2.48 and 3.13 Å. O3 has 1 Te at 1.93 Å, 1 In at 2.12 Å (Te–O–In 115°) and 2 Na at 2.51 and 3.10 Å. O4 and O6 have 1 Te at 1.92 to 1.93 Å, 1 In at 2.17 to 2.22 Å and 1 Na at 2.42 to 2.46 Å. O5 has 1 Te at 1.93 Å, 1 In at 2.15 Å (Te–O–In 132°) and 1 Na at 2.91 Å. The shortest Na–Te distance is 3.30 Å, Na–In 3.41 Å and In–In 3.43 Å.", "Formation energy: −1.421 eV per atom, from bcc Na (space group Im-3m), tetragonal In (space group I4/mmm), trigonal Te (space group P3_121) and O₂ molecules.", "Magnetism: no moments survive from a start with parallel spins.", "Band gap (rev-vdW-DF2): 2.96 eV, direct, at Γ."]}, "run_times": {"this_calculation": ["The learned potential PET-MAD, first guess at the structure, which DFT may not use (80 atoms): 17 s on 4 vCPUs (AMD EPYC).", "VASP, rev-vdW-DF2 single point, 2 runs (80 atoms): 22 min (8 k-points, spin-polarised, light settings) and 50 min (24 k-points) on 32 vCPUs.", "The learned potential PET-OMat, finite-difference Hessian to precondition DFT's relaxation (80 atoms): 29 s on 4 vCPUs (AMD EPYC).", "VASP, rev-vdW-DF2 relaxation (80 atoms, 8 k-points, 4 steps): 86 min on 32 vCPUs (Intel Xeon).", "VASP, rev-vdW-DF2 single point with band energies (80 atoms, 12 k-points, bands at 57 k-points): 4.0 h on 32 vCPUs (Intel Xeon).", "Together these used 211 vCPU-hours."]}}